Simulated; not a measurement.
{"formula": "BaLaCo4As4", "space_group": "P4/mmm", "property": "orbital make-up of the electronic states", "method": {"name": "r²SCAN, with Löwdin's projections of the states", "program": "our DFT code", "known_error": "In our tests on 61 crystals, our DFT code and VASP agreed within 0.05 eV on a centre and 1 point on a share nine times in ten, but another choice of orbitals often changes a share by 10 to 60% of itself, and typically moves a centre by 0.1 eV, or by 0.3 for an early metal's d and 0.7 for a metal's p."}, "notes": ["Our DFT code projects the states on free atoms' orbitals, made orthogonal by Löwdin's method, and our own script averages over energy, so counts and shares are approximate.", "A shell's centre is the mean energy of the middle 80% of its filled states, over all its element's atoms, and its marks are the means around their 10% and 90% points. Its count includes its share of the bonds, so a formally empty shell has one too.", "Energies are from the Fermi level, and states are counted down to −12 eV, or −17 for Ba 5p, La 5d, As 4s and As 4p. A shell may have gaps between its marks, so its centre is a mean and needn't be a level. Weight in a distant band can pull a mark far out, and the centre too.", "Densities of states are of both spins, and are converged to about 5%, except beside narrow peaks and in dips. Those at the Fermi level are averaged over about 0.1 eV, so beside a steep edge they take in its tail.", "The rest of the states lies in shells that aren't named, such as most elements' outer s, or in no orbital, as between the atoms. Most metals' empty p shells aren't projected on, so their neighbours' counts and shares take in part of that weight.", "The empty d shell of Ba is projected on for the shares, and not for the counts.", "The d shells of Ba and La are wide enough to take in part of the neighbours' states, so their weight in the filled states and at the Fermi level can be too high.", "The f shell of La is empty in the free atom, so its count is mixed in from other states, and its weight in the filled states and at the Fermi level depends much on the projection.", "These states are calculated without spin–orbit coupling, which would split Ba 5p.", "The remaining notes are on the crystal's structure and ground state.", "r²SCAN puts the magnetic metals Cr, Fe and Co too low in energy beside many of their compounds, so one that has been made can seem unstable, most of all where that element is among its competing phases.", "r²SCAN can give a metal moments that are too large, or that the real one lacks, and can choose the wrong order."], "caution": "The crystal's structure or ground state is in some doubt; see the notes after the results.", "values": {"filled_shells": {"Ba 5p": {"electrons_per_atom": 6.0, "centre_eV": -13.91, "lower_mark_eV": -14.3, "upper_mark_eV": -12.9}, "La 5d": {"electrons_per_atom": 2.3, "centre_eV": null, "lower_mark_eV": null, "upper_mark_eV": -0.4}, "La 4f": {"electrons_per_atom": 0.2, "centre_eV": -1.99, "lower_mark_eV": -5.4, "upper_mark_eV": -0.3}, "Co 3d": {"electrons_per_atom": 8.0, "centre_eV": -1.95, "lower_mark_eV": -4.1, "upper_mark_eV": -0.6}, "As 4s": {"electrons_per_atom": 1.6, "centre_eV": -11.77, "lower_mark_eV": -12.8, "upper_mark_eV": -8.4}, "As 4p": {"electrons_per_atom": 3.9, "centre_eV": -4.05, "lower_mark_eV": -5.8, "upper_mark_eV": -1.6}}, "states_at_the_fermi_level_per_eV_per_atom": 0.55, "mean_states_per_eV_per_atom_in_ranges_from_the_fermi_level": {"−1.5 to 0 eV": 1.09, "−0.3 to 0 eV": 0.49, "0 to 0.3 eV": 0.58, "0 to 1.5 eV": 0.62}, "shares_at_the_fermi_level_percent": {"Co 3d": 54, "As 4p": 22, "Ba 5d": 7, "La 5d": 6, "As 4s": 3, "La 4f": 2, "the rest": 6}, "states_at_the_fermi_level_per_eV_per_atom_of_its_element": {"Ba 5d": 0.4, "La 5d": 0.34, "La 4f": 0.1, "Co 3d": 0.74, "As 4s": 0.036, "As 4p": 0.31}}, "structure": {"cell": {"a": 4.05, "c": 11.341}, "sites": [["Ba", "1a", 0, 0, 0], ["La", "1d", 0.5, 0.5, 0.5], ["Co", "4i", 0, 0.5, 0.2693], ["As", "2g", 0, 0, 0.3682], ["As", "2h", 0.5, 0.5, 0.168]], "relaxed_in": "r²SCAN", "starting_structure": "a calculated one, made by putting other elements into a structure from the Materials Project or the Crystallography Open Database and relaxing it with the learned potential PET-OMat"}, "ground_state": {"method": "r²SCAN", "program": "our DFT code", "energy_above_hull_meV_per_atom": 36, "magnetic_order": "antiferromagnetic", "kind_of_order_is_decided_in_this_method": false}, "notes_on_the_results": {"notes": ["Part of La 5d lies far down, among the s bands, which pull its lower mark down to −9.4 eV, and can pull its centre too, which comes out at −2.95 eV, so neither is given as a value.", "Within 1.5 eV of the Fermi level the density of states, per eV and atom and averaged over about 0.1 eV, is highest (1.72) at −1.05 eV. It stays above half of that from −2.08 to −0.38 eV, which reaches beyond those 1.5 eV. Within 1.5 eV of the Fermi level it is lowest (0.40) at +0.75 eV.", "The remaining notes are on the crystal's structure and ground state.", "The magnetic order is undecided, since the lowest states are too close to rank with confidence."]}, "run_times": {"this_property": ["Our DFT code, r²SCAN single point with density of states, 2 runs (20 atoms, 243 k-points, 768-point k-mesh for the density of states, spin-polarised): 44 to 50 s each on 16 vCPUs (AMD EPYC).", "Of these, the runs added for the analysis of the shells (methods run: r²SCAN) used 13 vCPU-minutes.", "Of these, the runs added for the analysis of the Fermi level (methods run: r²SCAN) used 12 vCPU-minutes.", "A calculation may also rest on runs that weren't added for it."]}}